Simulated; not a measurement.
{"material": "amorphous SiO₂/largely crystalline HfO₂ with an oxide layer of 50% Nb and 50% Tm, at 10.9×10¹⁴ cations/cm²", "family": "thinner and thicker dipole layers between amorphous silica and largely crystalline hafnia", "design": {"dopant": "Nb", "codopant": "Tm", "share": 50, "cations": 12}, "added_cations_1e14_per_cm2": {"Nb": 5.44, "Tm": 5.44}, "method": "Learned potentials made this structure. NEP89 quenched the two films, and PET-MAD relaxed them, and then, with every mass set to 25 u, melted the middle of the stack at 5000 K, held it at 3200 K for 4.5 ps, cooled it to 1400 K in 9 ps and then to 100 K, and relaxed it. r²SCAN in our DFT code at 500 eV (PAW, Γ point, dipole correction) then relaxed it for up to 12 steps, towards 0.12 eV/Å. Atoms tagged 0 stayed where the potentials put them, and those tagged 2 moved as one body. The undoped stacks' and crystalline oxides' values were calculated beforehand in our DFT code, with the same PAW files. A threshold shift is the vacuum step of a blank, which is the same stack with a layer of HfO₂, less this stack's. The learned potential is poor for open 4f shells, so it melted Lu in place of Tm, and only the DFT relaxation tells the two apart. There Tm is trivalent, with its 4f electrons held in the core, so their levels are left out of the gap. The blank's layer has as many cations as this one. What HSE06 adds to the blank is taken from a blank with eight. No cell was tested for whether bonds still join the silica to the hafnia.", "check_against_measurements": "At this dose the method failed its check. With La, Al and Y, mean shifts from the blank were 0.37 V off, where predicting no shift gives 0.29, though the three came out in the measured order. From the stack with no layer, which wasn't the check's zero, they were 0.20 V off. The measured values were interpolated or scaled from other doses, and the other elements and quantities are unchecked at this one. No measured shift was compared for Nb. No measured shift was compared for Tm.", "limits": "There is no silicon channel, gate metal or fixed charge, and the layer was put at the interface by hand. The potentials have no explicit long-range electrostatics. PET-MAD's energies favour large dipoles more than r²SCAN's do, so it probably exaggerates differences between layers. The slab's free faces can set its gap. The melt's height is fixed by an assumed volume for each oxide, which the added thickness mostly repeats.", "note": "This is one small glass. Its step scatters from glass to glass by 0.6 to 1.2 V, depending on the layer, so only the mean of many is a prediction. A state's shares are as our DFT code divides it among the atoms, and another division would give other shares.", "caution": "Some of these results are doubtful; see the notes after them.", "zero_of_the_shifts": "The blank only adds HfO₂ to HfO₂, which should shift nothing, yet its vacuum step lies 0.41 ± 0.05 V from that of the stack with no layer, for an unknown cause. So the zero of these shifts is unsure by about that much, and those from the blank were mostly more negative than the measured ones. This layer's mean shift is negative from the blank and positive from the stack with no layer, so the calculation doesn't show which way it moves a threshold.", "threshold_shift_of_all_cells_V": {"mean": -0.107, "standard_error": 0.078, "cells": 128, "mean_from_the_stack_with_no_layer": 0.303}, "r2SCAN": {"vacuum_step_hafnia_less_silica_eV": -2.651, "slab_gap_eV": 2.386, "highest_filled_state_shares": {"O": 0.93, "Si": 0.02, "Hf": 0.0, "Tm": 0.04, "Nb": 0.0}, "lowest_empty_state_shares": {"O": 0.31, "Si": 0.01, "Hf": 0.02, "Tm": 0.01, "Nb": 0.65}, "threshold_shift_V": 0.329, "largest_force_left_eV_per_angstrom": 0.057, "dopants": {"Nb": {"effective_coordination_number": 4.53, "oxygen_bond_angstrom": 1.924, "share_of_its_oxygens_on_Si": 0.09, "share_of_its_oxygens_on_Hf": 0.43}, "Tm": {"effective_coordination_number": 5.51, "oxygen_bond_angstrom": 2.216, "share_of_its_oxygens_on_Si": 0.31, "share_of_its_oxygens_on_Hf": 0.51}}, "Si_O_Si_bridges": 44, "oxygens_on_one_Si": 8, "O_O_bonds": 0}, "structure_from_the_learned_potentials": {"cell_angstrom": [10.5, 10.5, 31.0], "elements": "O O O O O Si Si O Si Si Si Si O O O O O O Si O O O Si O Si Si O Si Si O O O O O O Si O O O O Si O O O O Si Si Si O O O Si Si Si O O O O O O O Si O O O Si O O Si Si O O Hf Hf O Hf Hf O Hf O O O O O Hf O O O O Hf O O Hf Hf Hf Hf Hf O Hf O O Hf Hf O O O O O O O O Hf O O Hf O Hf O O O O O Hf O O Hf O O O O O Hf O O O O Hf O Hf O O O Hf O O Tm O Tm O O Tm O O O O O O Nb O Tm O O O Nb O O O Nb Tm Tm O O Nb Nb O Nb O O O O", "tags": "111000101010110100111100010011000101110011101011010100111101110001110000212121122211121111122121111122212111222222222221211111122122211121121222111111111111111111111111111111111111", "positions_angstrom": [[7.318, 0.696, 9.807], [1.08, 7.973, 9.487], [0.649, 9.391, 16.792], [3.056, 2.138, 5.316], [9.836, 2.84, 7.608], [6.588, 8.017, 8.565], [7.91, 6.738, 10.933], [6.633, 6.939, 7.361], [2.649, 8.236, 9.263], [5.746, 5.693, 6.873], [8.243, 4.068, 12.183], [9.728, 3.36, 6.054], [9.218, 9.823, 10.603], [5.316, 0.824, 14.563], [7.892, 8.933, 8.41], [5.407, 5.282, 18.351], [4.562, 0.267, 6.483], [6.863, 2.815, 7.548], [8.161, 8.599, 13.492], [4.456, 3.698, 12.015], [7.109, 2.798, 12.057], [6.674, 7.339, 10.05], [1.737, 2.535, 6.149], [1.404, 1.349, 7.225], [3.181, 6.99, 6.728], [0.348, 6.57, 9.865], [0.522, 5.616, 8.557], [4.098, 9.515, 7.349], [0.365, 10.386, 13.09], [3.273, 2.038, 13.514], [2.936, 9.624, 8.501], [5.341, 8.984, 8.239], [10.031, 4.957, 6.179], [1.36, 9.678, 12.007], [1.696, 6.51, 6.327], [0.293, 2.398, 11.235], [3.355, 8.391, 10.728], [2.547, 7.499, 13.052], [3.284, 7.019, 8.363], [5.412, 4.876, 8.234], [4.397, 0.794, 13.296], [0.427, 1.802, 9.751], [7.556, 5.174, 11.215], [1.871, 3.975, 6.918], [2.431, 4.786, 13.212], [6.883, 3.196, 5.954], [1.472, 6.077, 12.863], [2.959, 3.381, 12.59], [3.531, 8.483, 6.227], [1.786, 2.925, 11.574], [0.426, 2.668, 5.193], [2.722, 8.865, 12.102], [5.512, 3.273, 8.348], [0.095, 1.511, 8.181], [9.282, 6.747, 10.075], [8.208, 7.412, 12.358], [1.107, 6.082, 11.259], [9.592, 3.476, 11.41], [6.562, 4.777, 5.824], [5.154, 1.16, 11.891], [10.311, 1.262, 12.356], [8.47, 10.212, 9.222], [9.449, 0.382, 8.083], [4.343, 6.039, 6.148], [8.344, 2.953, 5.346], [5.581, 2.676, 11.427], [5.519, 2.835, 9.864], [3.72, 9.742, 13.103], [0.892, 5.282, 7.019], [4.426, 1.811, 6.106], [4.299, 2.592, 7.53], [5.72, 2.302, 5.258], [7.291, 1.71, 25.377], [0.444, 2.799, 21.728], [2.038, 0.567, 25.796], [0.282, 7.984, 21.617], [3.791, 1.717, 25.376], [2.034, 9.3, 22.127], [8.956, 10.172, 19.874], [2.035, 5.82, 25.804], [0.288, 2.97, 23.797], [9.038, 8.26, 25.745], [5.543, 4.089, 22.15], [0.369, 9.253, 19.991], [5.634, 0.049, 20.457], [5.543, 0.566, 25.799], [5.489, 2.706, 17.936], [4.014, 1.348, 20.007], [2.085, 1.592, 21.943], [7.156, 2.728, 21.667], [10.178, 1.356, 20.552], [0.286, 5.495, 23.989], [3.786, 6.97, 25.374], [10.234, 2.32, 18.55], [9.039, 9.628, 24.267], [3.812, 2.625, 21.758], [7.345, 7.858, 21.695], [7.156, 9.082, 20.082], [5.485, 5.369, 20.469], [2.903, 6.655, 15.652], [9.036, 5.818, 25.807], [0.288, 1.713, 25.377], [5.54, 9.631, 24.271], [3.806, 3.934, 20.216], [5.538, 5.822, 25.803], [0.493, 1.781, 16.717], [7.033, 3.949, 20.055], [2.052, 4.162, 22.095], [7.291, 0.245, 23.979], [5.538, 3.008, 25.751], [9.039, 3.005, 25.759], [2.038, 9.634, 24.267], [2.035, 8.261, 25.74], [0.288, 8.221, 23.787], [7.289, 6.967, 25.376], [0.288, 0.248, 23.981], [9.038, 4.377, 24.284], [7.298, 2.968, 23.798], [5.535, 8.263, 25.746], [5.5, 9.85, 18.352], [3.789, 8.222, 23.788], [9.005, 3.757, 22.028], [2.039, 5.378, 20.321], [10.404, 6.566, 16.855], [2.486, 10.39, 18.145], [3.493, 2.69, 18.48], [5.561, 6.822, 21.937], [7.293, 8.217, 23.789], [3.787, 5.494, 23.991], [1.243, 0.214, 14.427], [3.792, 0.248, 23.983], [5.538, 4.382, 24.281], [2.04, 3.008, 25.751], [7.182, 6.545, 19.949], [7.45, 1.073, 20.543], [7.617, 5.87, 17.088], [0.287, 6.969, 25.373], [0.365, 4.035, 20.125], [3.732, 7.925, 21.697], [9.037, 0.562, 25.797], [9.037, 9.332, 22.014], [7.29, 5.494, 23.99], [2.035, 4.381, 24.28], [3.79, 2.97, 23.794], [5.494, 1.534, 22.0], [7.006, 7.718, 18.095], [0.371, 6.615, 19.776], [9.074, 6.009, 15.098], [3.783, 9.213, 20.109], [0.3, 6.279, 13.871], [2.0, 0.182, 20.317], [7.126, 3.367, 16.09], [3.192, 1.838, 16.622], [8.192, 7.862, 14.914], [7.065, 9.66, 13.031], [2.382, 7.633, 18.144], [5.334, 7.606, 14.483], [0.349, 7.876, 17.958], [2.604, 4.715, 18.197], [7.967, 0.534, 11.778], [4.873, 7.524, 17.266], [4.369, 4.494, 16.014], [9.085, 6.755, 21.786], [3.819, 9.044, 18.026], [8.9, 3.834, 18.328], [9.021, 8.456, 18.43], [9.571, 9.525, 13.412], [1.676, 0.466, 16.307], [9.045, 5.244, 20.212], [5.166, 2.465, 15.822], [8.477, 4.528, 13.668], [9.064, 0.8, 18.294], [3.724, 8.068, 14.774], [3.814, 5.768, 17.155], [1.955, 6.789, 21.824], [7.059, 4.139, 17.708], [1.684, 2.102, 19.12], [5.507, 9.352, 22.105], [3.789, 6.489, 20.168], [3.455, 9.513, 16.035]]}, "structure_after_r2SCAN": {"cell_angstrom": [10.5, 10.5, 31.0], "elements": "O O O O O Si Si O Si Si Si Si O O O O O O Si O O O Si O Si Si O Si Si O O O O O O Si O O O O Si O O O O Si Si Si O O O Si Si Si O O O O O O O Si O O O Si O O Si Si O O Hf Hf O Hf Hf O Hf O O O O O Hf O O O O Hf O O Hf Hf Hf Hf Hf O Hf O O Hf Hf O O O O O O O O Hf O O Hf O Hf O O O O O Hf O O Hf O O O O O Hf O O O O Hf O Hf O O O Hf O O Tm O Tm O O Tm O O O O O O Nb O Tm O O O Nb O O O Nb Tm Tm O O Nb Nb O Nb O O O O", "tags": "111000101010110100111100010011000101110011101011010100111101110001110000212121122211121111122121111122212111222222222221211111122122211121121222111111111111111111111111111111111111", "positions_angstrom": [[7.31, 0.694, 9.792], [1.059, 7.961, 9.486], [0.33, 9.169, 16.726], [3.056, 2.138, 5.316], [9.836, 2.84, 7.608], [6.588, 8.017, 8.565], [7.87, 6.66, 10.905], [6.633, 6.939, 7.361], [2.628, 8.229, 9.247], [5.746, 5.693, 6.873], [8.164, 3.963, 12.111], [9.728, 3.36, 6.054], [9.179, 9.792, 10.598], [5.228, 0.598, 14.544], [7.892, 8.933, 8.41], [5.09, 5.134, 18.238], [4.562, 0.267, 6.483], [6.863, 2.815, 7.548], [7.972, 8.496, 13.451], [4.377, 3.621, 12.013], [7.018, 2.716, 12.022], [6.658, 7.32, 10.042], [1.737, 2.535, 6.149], [1.404, 1.349, 7.225], [3.181, 6.99, 6.728], [0.324, 6.557, 9.854], [0.522, 5.616, 8.557], [4.098, 9.515, 7.349], [0.202, 10.246, 13.004], [3.298, 1.982, 13.594], [2.936, 9.624, 8.501], [5.341, 8.984, 8.239], [10.031, 4.957, 6.179], [1.212, 9.5, 11.971], [1.696, 6.51, 6.327], [0.238, 2.309, 11.238], [3.313, 8.348, 10.725], [2.447, 7.393, 13.022], [3.284, 7.019, 8.363], [5.412, 4.876, 8.234], [4.334, 0.646, 13.26], [0.448, 1.774, 9.748], [7.527, 5.083, 11.131], [1.871, 3.975, 6.918], [2.351, 4.71, 13.214], [6.883, 3.196, 5.954], [1.386, 5.989, 12.833], [2.904, 3.303, 12.632], [3.531, 8.483, 6.227], [1.725, 2.779, 11.67], [0.426, 2.668, 5.193], [2.616, 8.761, 12.084], [5.512, 3.273, 8.348], [0.095, 1.511, 8.181], [9.26, 6.732, 10.086], [8.116, 7.259, 12.38], [1.067, 6.002, 11.228], [9.535, 3.382, 11.389], [6.562, 4.777, 5.824], [5.054, 1.079, 11.86], [10.224, 1.163, 12.32], [8.466, 10.213, 9.21], [9.449, 0.382, 8.083], [4.343, 6.039, 6.148], [8.344, 2.953, 5.346], [5.492, 2.6, 11.406], [5.457, 2.804, 9.854], [3.584, 9.654, 13.078], [0.892, 5.282, 7.019], [4.426, 1.811, 6.106], [4.299, 2.592, 7.53], [5.72, 2.302, 5.258], [6.935, 1.389, 25.284], [0.106, 2.52, 21.626], [1.682, 0.245, 25.703], [-0.067, 7.691, 21.525], [3.435, 1.396, 25.284], [1.676, 9.009, 22.041], [8.618, 9.914, 19.787], [1.679, 5.499, 25.711], [-0.068, 2.649, 23.705], [8.682, 7.938, 25.653], [5.182, 3.811, 22.061], [0.034, 8.966, 19.897], [5.292, -0.206, 20.388], [5.187, 0.245, 25.707], [5.129, 2.56, 17.83], [3.677, 1.113, 19.915], [1.747, 1.325, 21.872], [6.8, 2.469, 21.575], [9.863, 1.052, 20.482], [-0.07, 5.174, 23.897], [3.43, 6.649, 25.281], [9.892, 2.075, 18.452], [8.683, 9.306, 24.175], [3.466, 2.361, 21.657], [6.992, 7.588, 21.592], [6.806, 8.832, 19.986], [5.136, 5.111, 20.365], [2.64, 6.512, 15.562], [8.68, 5.497, 25.714], [-0.068, 1.392, 25.284], [5.184, 9.31, 24.178], [3.471, 3.699, 20.128], [5.182, 5.501, 25.711], [0.16, 1.561, 16.639], [6.686, 3.704, 19.98], [1.704, 3.881, 21.995], [6.935, -0.076, 23.886], [5.182, 2.687, 25.658], [8.683, 2.684, 25.667], [1.682, 9.312, 24.175], [1.679, 7.94, 25.647], [-0.069, 7.9, 23.694], [6.933, 6.646, 25.283], [-0.069, -0.073, 23.889], [8.682, 4.056, 24.192], [6.942, 2.646, 23.705], [5.178, 7.941, 25.653], [5.148, 9.681, 18.291], [3.433, 7.901, 23.695], [8.655, 3.472, 21.937], [1.687, 5.108, 20.224], [10.142, 6.316, 16.808], [2.142, 10.184, 18.095], [3.138, 2.459, 18.404], [5.211, 6.538, 21.839], [6.937, 7.896, 23.697], [3.431, 5.173, 23.898], [1.063, 0.046, 14.356], [3.436, -0.073, 23.891], [5.182, 4.061, 24.189], [1.684, 2.686, 25.659], [6.846, 6.297, 19.86], [7.121, 0.814, 20.476], [7.316, 5.66, 16.972], [-0.07, 6.648, 25.281], [0.0, 3.767, 20.025], [3.379, 7.651, 21.599], [8.681, 0.24, 25.705], [8.689, 9.045, 21.926], [6.934, 5.173, 23.897], [1.679, 4.059, 24.188], [3.434, 2.649, 23.702], [5.146, 1.26, 21.916], [6.68, 7.466, 17.988], [0.023, 6.352, 19.696], [8.903, 5.917, 14.976], [3.449, 8.97, 20.041], [0.178, 6.19, 13.804], [1.641, -0.075, 20.246], [6.741, 3.193, 15.93], [2.849, 1.61, 16.554], [8.019, 7.801, 14.891], [6.861, 9.498, 12.912], [2.057, 7.414, 18.076], [5.179, 7.417, 14.484], [0.036, 7.65, 17.907], [2.252, 4.495, 18.127], [7.868, 0.441, 11.787], [4.532, 7.361, 17.153], [3.974, 4.314, 15.944], [8.732, 6.478, 21.7], [3.492, 8.855, 17.952], [8.527, 3.554, 18.215], [8.692, 8.208, 18.346], [9.347, 9.484, 13.342], [1.356, 0.235, 16.248], [8.681, 4.968, 20.125], [4.768, 2.27, 15.698], [8.366, 4.379, 13.614], [8.737, 0.543, 18.215], [3.576, 7.908, 14.769], [3.454, 5.582, 17.088], [1.605, 6.503, 21.737], [6.713, 3.93, 17.552], [1.34, 1.88, 19.074], [5.17, 9.062, 22.022], [3.432, 6.239, 20.073], [3.174, 9.371, 15.995]]}, "notes_on_the_results": {"known_limit": "Where our DFT code holds a lanthanide's 4f shell in the core, it uses pslibrary's PAW files with an added f projector. That projector was set by agreement with VASP, so a repeat in VASP isn't wholly independent. "}, "run_times": ["melt and quench of 2 cells with the learned potential PET-MAD, 64 runs (180 atoms): 2,581 to 5,042 s each on 4 vCPUs (AMD EPYC, Intel Xeon).", "r²SCAN relaxation in our DFT code, 128 runs (180 atoms): 157 to 736 s each on 16 vCPUs (AMD EPYC, Intel Xeon).", "HSE06 single point in our DFT code, 4 runs (180 atoms): 952 to 1,019 s each on 16 vCPUs (AMD EPYC)."]}